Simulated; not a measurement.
{"formula": "CuMnVO4", "space_group": "Cmcm", "property": "surface energy and band edges", "of": {"face": "(1 1 1)", "termination": "half a plane of Mn, with O at 0.10 Å beneath it as cut"}, "method": {"name": "r²SCAN+U (U = 1.7 eV on Mn and 1 eV on V) on a slab, with HSE06 for the band edges that are marked so", "program": "dft", "known_error": "Magnets with a gap are untested, and on ten faces of other crystals ionisation energies were on average 0.8 eV too low in r²SCAN and 0.4 eV off in HSE06, and up to 1.7 and 1.1 too low. No slab in those tests had a U."}, "notes": ["The slab was started in the crystal's magnetic order, and no other was tried at the face.", "The moments are sizes, for each element's outermost atoms, however deep those lie. Each is within a sphere whose radius is about 0.4 of its atom's shortest bond, so a change in that bond at the face changes the value by that alone.", "The cut leaves half of one plane on each side, and a face that ends in a whole plane can have very different values.", "The cut breaks 11.9 Mn–O (2.16 to 2.19 Å) and 4.8 Cu–O (1.90 Å) bonds per nm², for the two new faces together.", "With a U, the d or f electrons at a face may have several states, and no other was sought.", "The slab is bare and stoichiometric. A learned potential (PET-OMat) chose its cut and starting positions, from which r²SCAN+U relaxed it, with its middle held. A reconstruction may have been missed.", "The remaining notes are on the crystal's structure and ground state.", "r²SCAN binds monovalent Cu in oxides too weakly against divalent Cu and the metal, by about 0.1 eV for each Cu atom in our test against measurement. So it makes Cu₂O unstable against CuO and Cu, though the real one is stable.", "In our tests on oxides of divalent Mn or Ni, the gap in r²SCAN with a U was mostly too narrow, by up to 1.8 eV.", "r²SCAN+U can choose the wrong magnetic order, or give one to a crystal that really has none."], "caution": "Some of these results are doubtful; see the notes after them.", "values": {"surface_energy_J_per_m2": 0.72, "ionisation_energy_eV": 5.4, "electron_affinity_eV": 4.15, "ionisation_energy_hse06_eV": 6.21, "electron_affinity_hse06_eV": 3.79, "gap_at_face_eV": 1.25, "tensile_surface_stress_averaged_over_directions_N_per_m": -0.7, "outer_atoms_move_out_from_slab_middle_A": {"Mn": -0.73}, "moment_within_spheres_of_topmost_atoms_μB": {"Mn": 3.91}, "their_moment_within_spheres_in_the_crystal_μB": {"Mn": 4.21}}, "structure": {"cell": {"a": 5.823, "b": 8.725, "c": 6.372}, "sites": [["Cu", "4c", 0, 0.3203, 0.25], ["Mn", "4a", 0, 0, 0], ["V", "4c", 0, 0.6394, 0.25], ["O", "8f", 0, 0.247, 0.5316], ["O", "8g", 0.2447, 0.5204, 0.25]], "relaxed_in": "r²SCAN+U (U = 1.7 eV on Mn and 1 eV on V)", "starting_structure": "a measured one from the Crystallography Open Database", "slab": {"atoms": 140, "thickness_A": 19.3, "surface_cell": {"a": 8.63, "b": 10.49, "gamma": 68.0}}}, "ground_state": {"method": "r²SCAN+U", "program": "dft", "energy_above_hull_meV_per_atom": 25, "magnetic_order": "antiferromagnetic"}, "notes_on_the_results": {"notes": ["Relaxing moves Cu atoms by up to 1.4 Å, so the values are of a face that has rearranged, and may no longer end as it was cut."]}, "run_times": {"this_property": ["The learned potential PET-OMat, first guess at the structure, which DFT may not use (28 atoms): 10 s on 4 vCPUs (AMD EPYC).", "The learned potential PET-OMat, screening and relaxations of candidate slabs, 4 runs: from 3.4 min (at most 96 atoms, 1 face) to 15 min (at most 197 atoms, 5 faces) on 16 vCPUs (AMD EPYC), summing to 36 min.", "r²SCAN+U relaxation in a fixed cell, 6 runs (spin-polarised, cell with vacuum): from 46 s (56 atoms, 6 k-points, 6 steps) to 4.9 min (140 atoms, 4 k-points, 7 steps) on 16 vCPUs (AMD EPYC), summing to 11 min.", "r²SCAN+U single point, 11 runs (spin-polarised): from 12 s (28 atoms, 60 k-points) to 2.9 min (140 atoms, 6 k-points, cell with vacuum) on 16 vCPUs (AMD EPYC), summing to 11 min.", "r²SCAN+U single point (28 atoms, 42 k-points, spin-polarised): 48 s on 4 vCPUs (AMD EPYC).", "r²SCAN+U single point with band energies, 3 runs (spin-polarised, cell with vacuum): from 2.0 min (84 atoms, 12 k-points, bands at 16 k-points) to 9.5 min (140 atoms, 6 k-points, bands at 17 k-points) on 16 vCPUs, summing to 16 min.", "r²SCAN+U single point with band energies (28 atoms, 24 k-points, bands at 1 k-point, spin-polarised): 23 s on 4 vCPUs (AMD EPYC).", "HSE06 single point with band energies (28 atoms, 24 k-points, bands at 3 k-points, spin-polarised): 82 s on 16 vCPUs (AMD EPYC).", "HSE06 single point, 3 runs (spin-polarised, cell with vacuum): from 2.9 min (56 atoms, 6 k-points) to 6.0 min (84 atoms, 4 k-points) on 16 vCPUs (AMD EPYC), summing to 12 min.", "Together these used 23 vCPU-hours.", "These runs were for 3 cuts of its faces together."]}}